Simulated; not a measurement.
{"formula": "K4MnNp3O12", "space_group": "Im-3m", "property": "magnetic ground state among collinear orders", "method": {"name": "r²SCAN+U (U = 1.7 eV on Mn and 1 eV on Np)", "program": "dft", "known_error": "On oxides and halides with a U in our tests, it told rightly whether a magnet has a net moment or is an antiferromagnet in 158 of 184, missed measured ordered moments by 0.3 μB on average, and gave an order to 10 of 11 that really have none."}, "notes": ["The moments are spins alone, and a site's is that within a sphere whose radius is about 0.4 of its atom's shortest bond.", "A label such as O2 counts that element's sites, in the structure's order.", "The values with spin–orbit coupling rest on a further run, with no atom moved and the spins started along c. All the others leave it out. A small change in an actinide's spin doesn't show that the coupling matters little.", "The moments on neptunium are the spins alone, without the orbital moment, which opposes the spin and is usually as large or larger. The real moments on neptunium, and their order, may be quite different, or they may vanish.", "In our tests on oxides, the gap in r²SCAN with a U missed measured ones by 0.5 eV on average, and was about as often too wide as too narrow.", "With spin–orbit coupling a gap in r²SCAN+U is usually too narrow, so it needn't be nearer the real one than the gap without."], "caution": "Some of these results are doubtful; see the notes after them.", "values": {"magnetic_order": "antiferromagnetic", "kind_of_order_is_decided_in_this_method": true, "net_moment_μB_per_formula_unit": 0.0, "site_moments_μB": {"Mn": [4.29, -4.29], "Np": [1.07, -1.07], "O2": [0.05, -0.05]}, "with_spin_orbit": {"sizes_of_spin_moments_μB": {"Mn": 4.29, "Np": 1.0}}, "without_it_on_the_same_k_points": {"sizes_of_spin_moments_μB": {"Mn": 4.29, "Np": 1.07}}, "list_of_orders": [{"order": "the ground state's order (spins opposed in none of the Mn–Np pairs at 4.21 Å and all of the Np–Np pairs at 4.21 Å)", "energy_meV_per_magnetic_atom": -13.2}, {"order": "parallel spins", "energy_meV_per_magnetic_atom": 0}, {"order": "spins opposed in 1/3 of the Mn–Np pairs at 4.21 Å and 2/3 of the Np–Np pairs at 4.21 Å", "energy_meV_per_magnetic_atom": 3.4}, {"order": "spins opposed in all of the Mn–Np pairs at 4.21 Å and all of the Np–Np pairs at 4.21 Å", "energy_meV_per_magnetic_atom": 23}, {"order": "Mn opposed to Np (spins opposed in all of the Mn–Np pairs at 4.21 Å and none of the Np–Np pairs at 4.21 Å)", "energy_meV_per_magnetic_atom": 36}]}, "structure": {"cell": {"a": 8.429}, "sites": [["K", "8c", 0.25, 0.25, 0.25], ["Mn", "2a", 0, 0, 0], ["Np", "6b", 0, 0.5, 0.5], ["O", "12d", 0.25, 0, 0.5], ["O", "12e", 0.2671, 0, 0]], "relaxed_in": "r²SCAN+U (U = 1.7 eV on Mn and 1 eV on Np)", "starting_structure": "a calculated one from the Alexandria database"}, "ground_state": {"method": "r²SCAN+U", "program": "dft", "energy_above_hull_meV_per_atom": 13}, "notes_on_the_results": {"notes": ["By their coarse meshes of k-points, the list's energies can be several meV off.", "Spins are opposed in all of the Np–Np pairs at 4.21 Å and in all of the Mn–Np pairs at 5.96 Å. The pairs that O bridges at over 140° are Mn–O–Np at 4.21 Å (180°), all parallel; and Np–O–Np at 4.21 Å (180°), all opposed.", "This is the lowest state found from six collinear starts. The list's distances and energies, per Mn or Np atom, are from rougher runs with fewer k-points, on the structure relaxed from parallel spins. With the full k-points, and relaxed only where that promised a gain, this state lies 13.3 meV per Mn or Np atom below parallel spins. Relaxing this order promised next to no gain, so its structure is the one to which the parallel start relaxed. The list leaves out further states, from +15.4 up.", "The electrons with a U may settle in several states, and this is the lowest that a search found in this cell.", "The ground state's band edges weren't searched for again with spin–orbit coupling, so its gap with that may be too wide."]}}